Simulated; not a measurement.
{"formula": "CeO2", "space_group": "Fm-3m", "property": "an insulator's quasiparticle gap, with spin–orbit coupling", "method": {"name": "G₀W₀ with spin–orbit coupling, starting from the crystal as relaxed in r²SCAN", "program": "dft", "run_in": "G₀W₀ with spin–orbit coupling", "as_run": ["G₀W₀ from r²SCAN, by the DFT code, on the structure that r²SCAN relaxed in the DFT code, with the screening's full dependence on frequency and without phonons. Each band edge is then moved as spin–orbit coupling moves it in r²SCAN."], "by_quantity": ["band gap, least direct gap: G₀W₀ from r²SCAN, plus r²SCAN's shift by spin–orbit coupling"], "in_general": "One step of many-body perturbation theory corrects the band edges, usually r²SCAN's. With elements beyond Ni, each then moves as spin–orbit coupling moves it in r²SCAN. Excitons and phonons are left out. On 23 heavy-atom crystals it missed measured gaps by 0.2 eV on average and 0.9 at worst, mostly too wide. Beyond those, CsF's was 0.8 too narrow. Those tests extrapolated the basis, where this calculation takes the DFT code's correction for it, and their errors needn't hold where compact d or f levels form a band edge. The DFT code calculates the quasiparticle levels, and r²SCAN's with and without the coupling. Our own scripts extrapolate the first in k-points, apply the DFT code's correction for the incomplete basis, interpolate them onto the crystal's denser bands, and add the coupling's effect.", "caveats": ["No parameter was fitted to measurement, but r²SCAN is G₀W₀'s usual start here because it came nearest to measured gaps in tests, which may have included this crystal."]}, "notes": ["G₀W₀ from r²SCAN, by the DFT code, on the structure that r²SCAN relaxed in the DFT code, with the screening's full dependence on frequency and without phonons. Each band edge is then moved as spin–orbit coupling moves it in r²SCAN."], "caution": "Some of these results are doubtful; see the notes after them.", "structure": {"cell": {"a": 5.438}, "sites": [["Ce", "4a", 0, 0, 0], ["O", "8c", 0.25, 0.25, 0.25]], "relaxed_in": "r²SCAN", "starting_structure": "a measured one from the Crystallography Open Database"}, "values": {"band_gap_by_G₀W₀_plus_r²SCAN's_shift_by_spin–orbit_coupling_in_eV": 3.18, "least_direct_gap_by_G₀W₀_plus_r²SCAN's_shift_by_spin–orbit_coupling_in_eV": 3.29, "excess_of_the_least_direct_gap_over_the_band_gap_by_G₀W₀_plus_r²SCAN's_shift_by_spin–orbit_coupling_in_eV": 0.11}, "notes_on_the_results": {"notes": ["Band gap in G₀W₀, with spin–orbit coupling: 3.18 eV, indirect, from a point near k = (0.5, 0.5, 0) to L. The least direct gap is 3.29 eV, at a point near k = (0.55, 0.55, 0). Here k is in the reciprocal axes of the conventional cell. Without the coupling the band gap is 3.25 eV. The steps and the error that follow are of that gap.", "In r²SCAN, G₀W₀'s two edge states lie 2.20 eV apart. With bare exact exchange in place of r²SCAN's exchange and correlation they would lie 18.5 eV apart, so screening takes back 15.2 eV. The quasiparticles' weights Z are 0.71 at the top and 0.59 at the bottom.", "Convergence: 128 k-points, with the screening and the empty bands cut off at 100 eV, give an unconverged 3.85 eV between the final edge states. Extrapolating the mesh, from 64 and 128 points, changes that by −0.02 eV. The DFT code's own correction for the incomplete basis, taken from two further runs on that finer mesh, one without it and one with it and with the program's own choice of bands and screening cutoff, changes those states' separation by −0.58 eV. The numerical error is about ±0.25 eV, mostly from the basis. That error's share from the basis isn't measured for this crystal, but is taken as 40% of the correction, and at least 0.25 eV.", "A quasiparticle's weight is so low that the one-step correction is unreliable. The compact f levels of Ce converge very slowly with the basis in GW, so where they form a band edge, the gap rests on the DFT code's correction for that basis, and may be off by a few tenths of an eV. An empty f level of Ce may form the conduction bottom."], "on_the_method": {"caveats": ["A quasiparticle's weight is so low that the one-step correction is unreliable. The compact f levels of Ce converge very slowly with the basis in GW, so where they form a band edge, the gap rests on the DFT code's correction for that basis, and may be off by a few tenths of an eV. An empty f level of Ce may form the conduction bottom.", "The numerical error is about ±0.25 eV, mostly from the basis. That error's share from the basis isn't measured for this crystal, but is taken as 40% of the correction, and at least 0.25 eV."], "uncertainty_of_the_calculation": {"band gap": "0.25 eV"}}}, "run_times": {"this_calculation": ["G₀W₀@r²SCAN quasiparticle energies with their ground state, 2 runs (3 atoms, 103 bands, 100 eV screening cutoff): 29 s (4×4×4 k-mesh) and 84 s (128 k-points) on 4 vCPUs (Intel Xeon).", "G₀W₀@r²SCAN quasiparticle energies without the basis correction, with their ground state (3 atoms, 128 k-points, 103 bands, 100 eV screening cutoff): 14 s on 4 vCPUs (Intel Xeon).", "G₀W₀@r²SCAN quasiparticle energies with the basis correction, with their ground state (3 atoms, 128 k-points, 101 bands, 101 eV screening cutoff): 15 s on 4 vCPUs (Intel Xeon).", "r²SCAN single point with band energies, 2 runs (3 atoms, 6×6×6 k-mesh): 1 s (bands at 3 k-points) and 4 s (bands at 8 k-points) on 4 vCPUs (Intel Xeon).", "r²SCAN+SOC single point with band energies (3 atoms, 6×6×6 k-mesh, with a search for the band edges over many further k-points): 26 s on 4 vCPUs (Intel Xeon).", "Together these used 12 vCPU-minutes."]}}